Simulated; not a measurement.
{"formula": "La2PdCuGe4", "space_group": "Amm2", "property": "electric field gradients and quadrupole couplings", "method": {"name": "r²SCAN", "program": "our DFT code", "known_error": "In our tests on 74 crystals, 83 quadrupole couplings of various elements lay typically 10% from the measured ones, and within 25% four times in five, though small ones can be far off."}, "notes": ["The gradients are for atoms at rest. Vzz is the tensor's principal value of largest size. A coupling is the size of eQVzz/h, for the isotope's tabulated quadrupole moment Q (Stone, IAEA, INDC(NDS)-0833, 2021). A site's number counts its element's sites in the structure's order.", "The gradient at Pd is what is left of large parts that cancel. In our repeats of gradients over 0.3 × 10²¹ V/m² that passed our other checks, our DFT code's and VASP's sizes differed by over a quarter at 3 of 36 sites of Pd and 12 of 55 of Pt."], "structure": {"cell": {"a": 4.322, "b": 4.403, "c": 17.356}, "sites": [["La", "2a", 0, 0, 0], ["La", "2b", 0.5, 0, 0.2136], ["Pd", "2a", 0, 0, 0.7901], ["Cu", "2b", 0.5, 0, 0.4326], ["Ge", "2a", 0, 0, 0.3606], ["Ge", "2a", 0, 0, 0.6471], ["Ge", "2b", 0.5, 0, 0.5702], ["Ge", "2b", 0.5, 0, 0.8627]], "relaxed_in": "r²SCAN", "starting_structure": "a calculated one from the Open Quantum Materials Database"}, "values": {"sites": {"La1": {"Vzz_1e21_V_per_m2": -2.09, "asymmetry": 0.07, "isotope": "139La", "quadrupole_coupling_size_MHz": 10.4, "highest_NQR_line_MHz": 2.23}, "La2": {"Vzz_1e21_V_per_m2": 3.54, "asymmetry": 0.79, "isotope": "139La", "quadrupole_coupling_size_MHz": 17.6, "highest_NQR_line_MHz": 3.53}, "Pd": {"Vzz_1e21_V_per_m2": 1.59, "asymmetry": 0.52, "isotope": "105Pd", "quadrupole_coupling_size_MHz": 25.4, "highest_NQR_line_MHz": 7.27}, "Cu": {"Vzz_1e21_V_per_m2": -0.65, "asymmetry": 0.42, "Vzz_axis": "along c (towards a neighbouring Ge)", "isotope": "63Cu", "quadrupole_coupling_size_MHz": 3.44, "highest_NQR_line_MHz": 1.77}, "Ge1": {"Vzz_1e21_V_per_m2": -11.1, "asymmetry": 0.14, "isotope": "73Ge", "quadrupole_coupling_size_MHz": 52.4, "highest_NQR_line_MHz": 8.72}, "Ge2": {"Vzz_1e21_V_per_m2": 8.93, "asymmetry": 0.39, "isotope": "73Ge", "quadrupole_coupling_size_MHz": 42.3, "highest_NQR_line_MHz": 6.97}, "Ge3": {"Vzz_1e21_V_per_m2": 9.83, "asymmetry": 0.15, "isotope": "73Ge", "quadrupole_coupling_size_MHz": 46.6, "highest_NQR_line_MHz": 7.75}, "Ge4": {"Vzz_1e21_V_per_m2": -12.6, "asymmetry": 0.62, "isotope": "73Ge", "quadrupole_coupling_size_MHz": 59.8, "highest_NQR_line_MHz": 9.65}}}, "ground_state": {"method": "r²SCAN", "program": "our DFT code", "energy_above_hull_meV_per_atom": 0, "magnetic_order": "none"}, "notes_on_the_results": {"notes": ["By Löwdin's projections, Cu's d orbitals hold 9.68 electrons, and dxy + dx²−y² − (dxz + dyz)/2 − dz² is 0.00, with z along the axis of Vzz. These counts move charge from anions to cations, so they compare only between sites with like neighbours, and to about 0.03 electron. A positive imbalance makes Vzz more positive, but uneven p orbitals, which aren't counted, often outweigh it.", "At La1, La2, Pd, Ge1, Ge2, Ge3 and Ge4, a coarser mesh of k-points may change the gradient by up to a quarter, or by 0.04 × 10²¹ V/m² where it is small."]}, "run_times": {"this_property": ["Our DFT code, r²SCAN single point with electric field gradients, 2 runs (8 atoms): 26 s (1,152 k-points) and 44 s (2,560 k-points) on 16 vCPUs (AMD EPYC).", "Our DFT code, r²SCAN single point (8 atoms, 512 k-points): 59 s on 4 vCPUs (AMD EPYC).", "Together these used 23 vCPU-minutes."]}}